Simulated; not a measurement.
{"formula": "C16H14F2N2O2", "space_group": "P-1", "property": "Bader charges", "method": {"name": "r²SCAN+rVV10, with Bader's analysis of the density", "program": "our DFT code", "known_error": "In our tests on over 100 crystals, our DFT code's and VASP's mean charges of an element differed by 0.01 e in the median, and by about 0.3 e at most, in perchlorates, where our DFT code's match a calculation with all the electrons."}, "notes": ["Sites are numbered by element in the order of the structure's list, and are given only where an element's atoms differ by 0.05 e or more.", "A Bader charge is not an oxidation state: in a salt it's usually smaller, and in an alloy it also counts how the atoms share the space.", "Our own script averages the atoms' charges, and gives any maximum of the density on a bond between two like atoms of a non-metal or metalloid to those atoms.", "The remaining notes are on the crystal's structure and ground state.", "In a crystal of molecules, the gap in r²SCAN+rVV10 was typically 35 to 45% narrower than by G₀W₀ in our tests."], "structure": {"cell": {"a": 4.991, "b": 11.275, "c": 12.035, "alpha": 87.4, "beta": 89.43, "gamma": 78.43}, "sites": [["C", "2i", 0.0193, 0.4743, 0.3501], ["C", "2i", 0.0157, 0.3235, 0.0778], ["C", "2i", 0.0652, 0.1523, 0.961], ["C", "2i", 0.0967, 0.5763, 0.7478], ["C", "2i", 0.1217, 0.78, 0.1134], ["C", "2i", 0.1328, 0.2031, 0.0575], ["C", "2i", 0.1753, 0.6098, 0.9961], ["C", "2i", 0.2445, 0.6613, 0.0916], ["C", "2i", 0.2391, 0.1276, 0.6255], ["C", "2i", 0.2468, 0.141, 0.2626], ["C", "2i", 0.251, 0.1141, 0.5113], ["C", "2i", 0.3308, 0.129, 0.139], ["C", "2i", 0.3885, 0.2027, 0.6749], ["C", "2i", 0.4149, 0.1762, 0.4461], ["C", "2i", 0.4328, 0.7493, 0.5048], ["C", "2i", 0.4465, 0.7363, 0.3906], ["H", "2i", 0.0207, 0.5775, 0.5749], ["H", "2i", 0.0901, 0.4324, 0.6411], ["H", "2i", 0.1142, 0.0775, 0.6756], ["H", "2i", 0.1555, 0.0591, 0.9452], ["H", "2i", 0.1381, 0.0549, 0.4726], ["H", "2i", 0.1732, 0.8209, 0.1877], ["H", "2i", 0.2386, 0.4706, 0.3431], ["H", "2i", 0.2645, 0.5169, 0.9784], ["H", "2i", 0.2891, 0.3797, 0.1872], ["H", "2i", 0.3057, 0.7025, 0.557], ["H", "2i", 0.328, 0.678, 0.353], ["H", "2i", 0.392, 0.608, 0.1493], ["H", "2i", 0.3757, 0.2132, 0.764], ["H", "2i", 0.3765, 0.8272, 0.704], ["O", "2i", 0.018, 0.1265, 0.2901], ["O", "2i", 0.3422, 0.5776, 0.7553], ["N", "2i", 0.0891, 0.3775, 0.174], ["N", "2i", 0.441, 0.1634, 0.3303], ["F", "2i", 0.3614, 0.0083, 0.1194], ["F", "2i", 0.4145, 0.8439, 0.8767]], "relaxed_in": "r²SCAN+rVV10", "starting_structure": "a measured one from the Crystallography Open Database"}, "values": {"mean_charges_e": {"C": 0.3, "H": 0.13, "O": -1.25, "N": -1.34, "F": -0.67}, "charges_of_unlike_sites_e": {"C1": -0.06, "C2": 0.39, "C3": -0.01, "C4": 1.51, "C5": -0.02, "C6": 0.01, "C7": -0.01, "C8": -0.04, "C9": -0.03, "C10": 1.59, "C11": 0.0, "C12": 1.15, "C13": -0.05, "C14": 0.36, "C15": -0.02, "C16": -0.04, "H1": 0.05, "H2": 0.06, "H3": 0.07, "H4": 0.1, "H5": 0.08, "H6": 0.07, "H7": 0.07, "H8": 0.07, "H9": 0.48, "H10": 0.06, "H11": 0.05, "H12": 0.07, "H13": 0.06, "H14": 0.52}, "mean_basin_volumes_Å3": {"C": 9.7, "H": 5.9, "O": 17.5, "N": 12.7, "F": 14.4}}, "ground_state": {"method": "r²SCAN+rVV10", "program": "our DFT code", "energy_above_hull_meV_per_atom": 238, "magnetic_order": "none"}, "run_times": {"this_property": ["Our DFT code, r²SCAN+rVV10 single point with Bader charges (72 atoms, 72 k-points): 35 s on 16 vCPUs (AMD EPYC)."]}}